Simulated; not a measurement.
{"formula": "Ag2CdGeTe4", "space_group": "I-4", "property": "phonon spectrum", "method": {"name": "harmonic phonons by finite displacements in r²SCAN+rVV10", "program": "The DFT code for the forces and phonopy 4.13 for the interpolation, with our own scripts for the force constants and sums", "known_error": "In our tests of r²SCAN on insulators without moments, the highest optical frequency at Γ, without any longitudinal shift, was typically 1.3% from the measured one (91 crystals) and the entropy at 298 K 1.2% (62), with nine in ten within about 6 and 4%, but one soft polar mode was 30% too low."}, "notes": ["The force constants are from frozen waves at 4 distinct wavevectors, on a superlattice that is at least 12 Å across.", "The LO–TO splitting is from Born charges and ε∞ found by perturbation theory with r²SCAN.", "The optical frequencies at Γ are without the shift of the longitudinal modes.", "The sums over the modes are given whether or not the crystal survives to each temperature, and leave out anharmonicity and thermal expansion.", "An instability between the calculated wavevectors could be missed, as could a weak one to a uniform strain.", "The Debye temperature is that of a Debye spectrum with the same mean frequency, and can lie far from the usual one, which rests on the sound waves.", "The dispersion's lines are in the reciprocal axes of the conventional cell, and run from Γ up to the wave that doubles the primitive cell. A point with * is interpolated, which is least sure for the lowest branches, and can make a real mode imaginary. At ζ = 0 the longitudinal modes have their shift for that direction.", "Wavevectors q are in the reciprocal axes of the conventional cell.", "The values leave out spin–orbit coupling.", "The remaining notes are on the crystal's structure and ground state.", "The ground state's two gaps alone don't show whether spin–orbit coupling has inverted the bands.", "r²SCAN+rVV10 puts Cu's and Ag's filled d levels too high, so such a compound's gap is typically 0.6 to 1.1 eV too narrow, and can close.", "With spin–orbit coupling a gap in r²SCAN+rVV10 is usually too narrow, unless the bands are inverted, so it needn't be nearer the real one than the gap without."], "structure": {"cell": {"a": 6.387, "c": 12.422}, "sites": [["Ag", "2a", 0, 0, 0], ["Ag", "2c", 0, 0.5, 0.25], ["Cd", "2b", 0, 0, 0.5], ["Ge", "2d", 0, 0.5, 0.75], ["Te", "8g", 0.2334, 0.2579, 0.8699]], "relaxed_in": "r²SCAN+rVV10", "starting_structure": "a calculated one, made by putting other elements into a structure from the Materials Project or the Crystallography Open Database and relaxing it with the learned potential PET-OMat"}, "values": {"has_imaginary_modes": false, "highest_frequency_cm-1": 222, "optical_frequencies_at_gamma_cm-1": [20, 20, 41, 55, 55, 55, 106, 106, 119, 121, 123, 128, 137, 137, 139, 150, 150, 162, 213, 213, 215], "highest_longitudinal_frequency_at_gamma_cm-1": 221, "frequencies_at_zone_boundary_cm-1": {"q = (0, 0, 1)": [21, 21, 28, 30, 30, 45, 45, 45, 79, 80, 110, 110, 123, 133, 136, 136, 136, 145, 151, 151, 156, 219, 219, 222], "q = (1/2, 1/2, 0)": [23, 25, 28, 29, 31, 37, 50, 50, 91, 93, 101, 105, 122, 129, 130, 133, 142, 146, 150, 152, 155, 216, 218, 222], "q = (1/2, 0, 1/2)": [26, 27, 32, 37, 38, 50, 55, 56, 79, 82, 98, 102, 123, 126, 133, 137, 140, 141, 151, 156, 158, 210, 218, 221]}, "dispersion_cm-1": {"(ζ, 0, 0)": {"ζ = 0": [0, 0, 0, 20, 20, 41, 55, 55, 55, 106, 108, 119, 121, 123, 128, 137, 138, 139, 150, 154, 162, 213, 215, 219], "ζ = 1/4*": [19, 21, 25, 28, 38, 41, 53, 54, 56, 100, 101, 115, 122, 126, 130, 137, 138, 140, 150, 155, 160, 212, 215, 220], "ζ = 1/2*": [26, 29, 30, 34, 39, 50, 52, 57, 75, 88, 95, 105, 121, 127, 134, 137, 139, 142, 151, 156, 157, 211, 218, 220], "ζ = 3/4*": [26, 27, 30, 31, 36, 45, 47, 51, 80, 86, 100, 106, 125, 126, 135, 136, 141, 144, 152, 153, 155, 216, 220, 220], "ζ = 1": [21, 21, 28, 30, 30, 45, 45, 45, 79, 80, 110, 110, 123, 133, 136, 136, 136, 145, 151, 151, 156, 219, 219, 222]}, "(ζ, ζ, 0)": {"ζ = 0": [0, 0, 0, 20, 20, 41, 55, 55, 55, 106, 108, 119, 121, 123, 128, 137, 138, 139, 150, 154, 162, 213, 215, 219], "ζ = 1/8*": [14, 16, 21, 26, 29, 40, 53, 55, 56, 102, 105, 117, 123, 125, 129, 137, 137, 140, 150, 154, 161, 214, 214, 219], "ζ = 1/4*": [22, 25, 28, 31, 38, 47, 49, 55, 60, 95, 103, 113, 122, 127, 129, 136, 139, 141, 151, 154, 159, 213, 217, 218], "ζ = 3/8*": [24, 26, 30, 32, 35, 39, 49, 51, 78, 96, 102, 107, 122, 129, 131, 134, 140, 144, 152, 154, 156, 215, 217, 221], "ζ = 1/2": [23, 25, 28, 29, 31, 37, 50, 50, 91, 93, 101, 105, 122, 129, 130, 133, 142, 146, 150, 152, 155, 216, 218, 222]}, "(0, 0, ζ)": {"ζ = 0": [0, 0, 0, 20, 20, 42, 55, 55, 55, 106, 106, 119, 121, 123, 133, 137, 137, 139, 150, 150, 163, 213, 213, 221], "ζ = 1/4*": [8, 8, 21, 22, 22, 40, 53, 53, 54, 107, 107, 115, 122, 125, 133, 137, 137, 141, 150, 150, 162, 214, 214, 221], "ζ = 1/2*": [16, 16, 24, 24, 34, 41, 50, 50, 53, 106, 108, 108, 122, 129, 133, 136, 136, 144, 150, 150, 160, 216, 216, 221], "ζ = 3/4*": [21, 21, 27, 27, 30, 45, 47, 47, 63, 94, 109, 109, 123, 133, 134, 136, 136, 145, 151, 151, 157, 218, 218, 222], "ζ = 1": [21, 21, 28, 30, 30, 45, 45, 45, 79, 80, 110, 110, 123, 133, 136, 136, 136, 145, 151, 151, 156, 219, 219, 222]}}, "density_of_states": {"bin_width_cm-1": 20, "percent_of_modes": [1, 20, 13, 2, 7, 7, 19, 18, 0, 0, 9, 3]}, "mean_frequency_cm-1": 108, "mean_frequency_by_element_cm-1": {"Ag": 79, "Cd": 95, "Ge": 175, "Te": 108}, "debye_temperature_of_the_mean_frequency_K": 206, "widest_gap_cm-1": 47, "branch_groups": [{"branches": 21, "range_cm-1": [0, 163], "kinetic_energy_percent": {"Te": 53, "Ag": 29, "Cd": 14}}, {"branches": 3, "range_cm-1": [210, 222], "kinetic_energy_percent": {"Ge": 72, "Te": 27}}], "zero_point_energy_meV_per_atom": 20.0, "vibrational_free_energy_meV_per_atom": {"50 K": 18, "100 K": 9, "200 K": -23, "298 K": -66, "600 K": -243, "1000 K": -538}, "vibrational_entropy_J_per_K_mol_atoms": {"50 K": 10.8, "100 K": 22.3, "200 K": 37.5, "298 K": 47.1, "600 K": 64.2, "1000 K": 76.9}, "isochoric_heat_capacity_J_per_K_mol_atoms": {"50 K": 13.0, "100 K": 19.9, "200 K": 23.4, "298 K": 24.2, "600 K": 24.8, "1000 K": 24.9}, "isochoric_specific_heat_at_298_K_J_per_g_K": 0.213, "mean_on_site_force_constant_N_per_m": {"Ag": 52, "Cd": 78, "Ge": 152, "Te": 110}, "rms_displacement_along_one_axis_at_298_K_Å": {"Ag": 0.191, "Cd": 0.166, "Ge": 0.121, "Te": 0.142}, "rms_displacement_along_one_axis_at_0_K_Å": {"Ag": 0.055, "Cd": 0.05, "Ge": 0.045, "Te": 0.044}, "rms_displacement_by_axis_at_298_K_Å": {"Ag": {"c": 0.184, "perpendicular to c": 0.194}, "Cd": {"c": 0.159, "perpendicular to c": 0.17}, "Ge": {"c": 0.118, "perpendicular to c": 0.122}, "Te": {"c": 0.147, "perpendicular to c": 0.14}}}, "ground_state": {"method": "r²SCAN+rVV10", "program": "dft", "energy_above_hull_meV_per_atom": 6, "magnetic_order": "none"}, "notes_on_the_results": {"notes": ["The zone's boundary is listed only where a wave doubles the cell. The softest mode there has 52% of its kinetic energy on Ag and 42% on Te. Ag moves furthest."]}, "run_times": {"this_property": ["r²SCAN+rVV10 single point (8 atoms, 256 k-points): 30 s on 4 vCPUs (AMD EPYC).", "r²SCAN+rVV10 single point, 58 runs: from 19 s (8 atoms, 256 k-points) to 72 s (16 atoms, 128 k-points) on 16 vCPUs (AMD EPYC), summing to 41 min.", "r²SCAN DFPT permittivity and Born charges with their ground state (8 atoms, 144 k-points, further k-points of its own for the field's response): 75 s on 16 vCPUs (AMD EPYC).", "phonopy, phonon spectrum and thermal properties from given force constants (8 atoms): 2 s on 4 vCPUs (AMD EPYC).", "phonopy, phonon density of states from given force constants (8 atoms): 1 s on 4 vCPUs (AMD EPYC).", "phonopy, phonon dispersion from given force constants (8 atoms): 2 s on 4 vCPUs (AMD EPYC).", "Together these used 11 vCPU-hours."]}}